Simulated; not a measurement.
{"formula": "CrV2O6", "space_group": "Pc", "property": "magnetic ground state among collinear orders", "method": {"name": "r²SCAN+U (U = 1 eV on Cr and 1 eV on V)", "program": "dft", "known_error": "On oxides and halides with a U in our tests, it told rightly whether a magnet has a net moment or is an antiferromagnet in 158 of 184, missed measured ordered moments by 0.3 μB on average, and gave an order to 10 of 11 that really have none. Its competing phases and elements may have used any of our builds. Put on one zero, their energies agreed within 0.13 meV per atom in nine of ten, but about one magnetic run in fifty ended in another state."}, "notes": ["The moments are spins alone, and a site's is that within a sphere whose radius is about 0.4 of its atom's shortest bond.", "A label such as V2 counts that element's sites, in the structure's order.", "In our tests on oxides, the gap in r²SCAN with a U missed measured ones by 0.5 eV on average, and was about as often too wide as too narrow.", "With a U, an order of the d orbitals can distort a crystal far more than it really does."], "caution": "Some of these results are doubtful; see the notes after them.", "values": {"magnetic_order": "ferromagnetic", "kind_of_order_is_decided_in_this_method": true, "net_moment_μB_per_formula_unit": 4.0, "magnetisation_T": 0.52, "site_moments_μB": {"Cr": 2.33, "V2": 0.23, "V1": 0.8, "O1": -0.07, "O5": -0.05, "O2": -0.05, "O4": -0.05, "O3": -0.04}, "list_of_orders": [{"order": "parallel spins", "energy_meV_per_magnetic_atom": 0}, {"order": "spins opposed in half of the Cr–V1 pairs at 2.90 Å, none at 3.34 Å and none at 3.68 Å", "energy_meV_per_magnetic_atom": 4.0}, {"order": "spins opposed in all of the Cr–V1 pairs at 2.90 Å, none at 3.34 Å and none at 3.68 Å", "energy_meV_per_magnetic_atom": 6.8}, {"order": "spins opposed in none of the Cr–V1 pairs at 2.90 Å, half at 3.34 Å and half at 3.68 Å", "energy_meV_per_magnetic_atom": 9.4}]}, "structure": {"cell": {"a": 4.529, "b": 4.522, "c": 9.808, "beta": 117.08}, "sites": [["Cr", "2a", 0, 0.2366, 0], ["V", "2a", 0.3284, 0.2049, 0.3316], ["V", "2a", 0.6534, 0.3012, 0.6601], ["O", "2a", 0.03, 0.047, 0.8288], ["O", "2a", 0.3158, 0.4525, 0.505], ["O", "2a", 0.3685, 0.0441, 0.1683], ["O", "2a", 0.6349, 0.4422, 0.8236], ["O", "2a", 0.6979, 0.0595, 0.5027], ["O", "2a", 0.9689, 0.449, 0.1673]], "relaxed_in": "r²SCAN+U (U = 1 eV on Cr and 1 eV on V)", "starting_structure": "a guess, made by putting other elements into another crystal's structure, and relaxing or resizing it with learned potentials"}, "ground_state": {"method": "r²SCAN+U", "program": "dft", "energy_above_hull_meV_per_atom": 30}, "notes_on_the_results": {"notes": ["By their coarse meshes of k-points, the list's energies can be several meV off.", "The crystal's relaxation began in space group P2_1/c with 18 atoms in the primitive cell, and didn't keep that symmetry.", "This is the lowest state found from 27 collinear starts. The list's distances and energies, per magnetic atom, are from rougher runs with fewer k-points, on the structure relaxed from parallel spins. With the two compared states relaxed and with the full k-points, the best other state (spins opposed in all of the pairs at 2.90 Å, none at 3.34 Å and none at 3.68 Å) lies 1.1 meV per magnetic atom higher. The list leaves out further states, from +10.0 up. The atoms that count as magnetic here are all of the Cr and half of the V.", "The electrons with a U may settle in several states, and this is the lowest that a search found in this cell. The orbitals with a U have less symmetry than the starting structure, and the atoms were free to follow. A run that starts from free atoms' orbitals, with high parallel spins, ends instead in a metal. That lies 3 meV per atom above the lowest state that a search of the orbitals finds, with both on a starting guess that a learned potential had relaxed and DFT hadn't."]}}